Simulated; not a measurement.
{"formula": "Ca2MgAl2Si3O12", "space_group": "P-1", "property": "elastic stiffness", "method": {"name": "r²SCAN, from the stresses under strains of about 1% with the atoms relaxed, at 0 K", "program": "dft", "known_error": "In our tests of r²SCAN on semiconductors and insulators without moments, the bulk modulus was typically 6% from the measured one (167 crystals), and the shear modulus 4%, mostly too high (57)."}, "notes": ["The constants are the independent ones, in Voigt's notation, with x along a and y in the plane of a and b.", "The first three moduli are a polycrystal's, as Hill's means of Reuss's and Voigt's bounds, and they give the sound speeds and the Debye temperature. The hydrostatic bulk modulus is a single crystal's, in the limit of zero pressure. The minimum conductivity is Cahill's estimate of what vibrations alone would carry in the same solid fully disordered, at high temperature, and isn't the crystal's.", "An elastically stable crystal can still have unstable vibrations.", "The remaining notes are on the crystal's structure and ground state.", "The gap in r²SCAN is typically 20 to 30% too narrow, by our tests."], "caution": "The crystal's structure or ground state is in some doubt; see the notes after the results.", "structure": {"cell": {"a": 6.505, "b": 6.546, "c": 10.558, "alpha": 78.29, "beta": 77.72, "gamma": 84.21}, "sites": [["Ca", "2i", 0.1887, 0.3094, 0.3766], ["Ca", "2i", 0.1953, 0.2963, 0.8707], ["Mg", "2i", 0.4049, 0.0947, 0.1257], ["Al", "2i", 0.314, 0.6105, 0.6079], ["Al", "2i", 0.4115, 0.0844, 0.6212], ["Si", "2i", 0.1147, 0.8113, 0.3624], ["Si", "2i", 0.1221, 0.7996, 0.8608], ["Si", "2i", 0.3076, 0.6238, 0.1139], ["O", "2i", 0.1096, 0.1059, 0.0896], ["O", "2i", 0.1233, 0.096, 0.5943], ["O", "2i", 0.1234, 0.6821, 0.2411], ["O", "2i", 0.1269, 0.6518, 0.7529], ["O", "2i", 0.1574, 0.6303, 0.4877], ["O", "2i", 0.1737, 0.6324, 0.9956], ["O", "2i", 0.2997, 0.9739, 0.3239], ["O", "2i", 0.3054, 0.9663, 0.806], ["O", "2i", 0.3885, 0.3903, 0.1647], ["O", "2i", 0.395, 0.3516, 0.6534], ["O", "2i", 0.4769, 0.7989, 0.0698], ["O", "2i", 0.4806, 0.8192, 0.5636]], "relaxed_in": "r²SCAN", "starting_structure": "a calculated one from the Materials Project"}, "values": {"bulk_modulus_GPa": 132, "shear_modulus_GPa": 80.3, "young_modulus_GPa": 200, "poisson_ratio": 0.25, "elastically_stable": true, "elastic_constants_GPa": {"C11": 237, "C12": 71.3, "C13": 74.2, "C22": 250, "C23": 77.5, "C33": 285, "C44": 80.9, "C55": 74.9, "C66": 71.4, "C14": -6.0, "C15": -23.0, "C16": 1.7, "C24": -20.1, "C25": -7.9, "C26": 7.4, "C34": -12.5, "C35": -12.5, "C36": -1.2, "C45": -12.8, "C46": -3.1, "C56": -1.1}, "density_g_per_cm3": 3.36, "hydrostatic_bulk_modulus_GPa": 128, "bulk_modulus_bounds_GPa": [128, 135], "shear_modulus_bounds_GPa": [78.6, 82.0], "universal_anisotropy_index": 0.27, "bulk_over_shear_modulus": 1.64, "young_moduli_along_x_y_z_GPa": [201, 213, 247], "linear_compressibilities_along_x_y_z_per_TPa": [2.96, 2.67, 2.16], "longitudinal_sound_speed_km_per_s": 8.43, "transverse_sound_speed_km_per_s": 4.89, "mean_sound_speed_km_per_s": 5.42, "debye_temperature_K": 732, "minimum_lattice_thermal_conductivity_W_per_m_K": 2.1}, "ground_state": {"method": "r²SCAN", "program": "dft", "energy_above_hull_meV_per_atom": 6, "magnetic_order": "none"}, "notes_on_the_results": {"notes": ["The remaining notes are on the crystal's structure and ground state.", "Learned potentials relaxed some other structures of this formula and put them higher, and DFT didn't calculate them, so one may still be lower."]}, "run_times": {"this_property": ["r²SCAN relaxation in a fixed cell for the elastic constants, 13 runs (40 atoms, 60 k-points): from 15 s (1 step) to 49 s (5 steps) on 16 vCPUs (AMD EPYC), summing to 8.1 min."]}}